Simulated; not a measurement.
{"material": "amorphous SiO₂/largely crystalline HfO₂ with an oxide layer of 75% Pr and 25% Ba", "family": "dipole layers between amorphous silica and largely crystalline hafnia", "design": {"dopant": "Ba", "codopant": "Pr", "share": 75}, "added_cations_1e14_per_cm2": {"Ba": 1.81, "Pr": 5.44}, "method": "Learned potentials made this structure. NEP89 quenched the two films, and PET-MAD relaxed them, and then, with every mass set to 25 u, melted the middle of the stack at 5000 K, held it at 3200 K for 4.5 ps, cooled it to 1400 K in 9 ps and then to 100 K, and relaxed it. r²SCAN in our DFT code at 500 eV (PAW, Γ point, dipole correction) then relaxed it for up to 12 steps, towards 0.12 eV/Å. Atoms tagged 0 stayed where the potentials put them, and those tagged 2 moved as one body. The undoped stacks' and crystalline oxides' values were calculated beforehand in our DFT code, with the same PAW files. A threshold shift is the vacuum step of a blank, which is the same stack with a layer of HfO₂, less this stack's. The learned potential is poor for open 4f shells, so it melted La in place of Pr, and only the DFT relaxation tells the two apart. There Pr is trivalent, with its 4f electrons held in the core, so their levels are left out of the gap.", "check_against_measurements": "This method missed its check: for six elements, differences between mean shifts were 0.32 V off, where 0.25 was allowed and predicting no change gives 0.44. That supports a large change's direction, and not its size. The other quantities are unchecked. No measured shift was compared for Ba. No measured shift was compared for Pr.", "limits": "There is no silicon channel, gate metal or fixed charge, and the layer was put at the interface by hand. The potentials have no explicit long-range electrostatics. PET-MAD's energies favour large dipoles more than r²SCAN's do, so it probably exaggerates differences between layers. The slab's free faces can set its gap. The melt's height is fixed by an assumed volume for each oxide, which the added thickness mostly repeats.", "note": "This is one small glass. Its step scatters from glass to glass by 0.6 to 1.2 V, depending on the layer, so only the mean of many is a prediction. A state's shares are as our DFT code divides it among the atoms, and another division would give other shares.", "caution": "Some of these results are doubtful; see the notes after them.", "zero_of_the_shifts": "The blank only adds HfO₂ to HfO₂, which should shift nothing, yet its vacuum step lies 0.26 ± 0.05 V from that of the stack with no layer, for an unknown cause. So the zero of these shifts is unsure by about that much, and those from the blank were mostly more negative than the measured ones.", "threshold_shift_of_all_cells_V": {"mean": -0.905, "standard_error": 0.081, "cells": 128, "mean_from_the_stack_with_no_layer": -0.641}, "r2SCAN": {"vacuum_step_hafnia_less_silica_eV": 1.074, "slab_gap_eV": 2.396, "highest_filled_state_shares": {"O": 0.95, "Si": 0.0, "Hf": 0.04, "Pr": 0.0, "Ba": 0.0}, "lowest_empty_state_shares": {"O": 0.57, "Si": 0.41, "Hf": 0.0, "Pr": 0.0, "Ba": 0.01}, "threshold_shift_V": -2.699, "largest_force_left_eV_per_angstrom": 0.276, "dopants": {"Ba": {"effective_coordination_number": 5.66, "oxygen_bond_angstrom": 2.739, "share_of_its_oxygens_on_Si": 0.92, "share_of_its_oxygens_on_Hf": 0.0}, "Pr": {"effective_coordination_number": 5.32, "oxygen_bond_angstrom": 2.402, "share_of_its_oxygens_on_Si": 0.59, "share_of_its_oxygens_on_Hf": 0.44}}, "Si_O_Si_bridges": 38, "oxygens_on_one_Si": 19, "O_O_bonds": 0}, "structure_from_the_learned_potentials": {"cell_angstrom": [10.5, 10.5, 30.0], "elements": "O Si O O O O O O O O O O O Si Si Si O O Si Si O O O O Si Si O Si Si O Si O Si O O O O Si O Si Si O O O Si O O O O O Si O O O O O O O Si O Si O Si O O Si Si Si Si O O O O Hf O O O Hf O O O Hf O O Hf O O Hf Hf O O Hf O O O O Hf O O O O Hf Hf O Hf O Hf Hf O Hf O O O Hf O O Hf O O Hf O O O Hf Hf O Hf O O O O Hf Hf O O Hf O O O O O Hf O O Pr Ba O O O Pr Pr O O O O O Ba O O Pr Pr Pr O", "tags": "1001100011101111001100100000111001101100011111010110100111100001110011001211212221112211222111111221212222212112122211212211211122122112211122211111111111111111111", "positions_angstrom": [[5.755, 5.191, 10.742], [8.002, 7.991, 6.325], [7.133, 3.147, 7.696], [7.823, 6.667, 9.86], [2.542, 6.225, 11.203], [8.863, 3.274, 5.788], [6.727, 7.056, 5.938], [1.797, 2.548, 8.775], [7.528, 8.62, 12.552], [5.06, 2.221, 14.962], [9.157, 5.44, 15.494], [3.029, 1.208, 6.861], [1.793, 8.27, 9.565], [3.625, 10.073, 12.82], [10.181, 2.982, 12.318], [1.934, 0.024, 16.974], [7.755, 9.486, 5.664], [6.931, 1.698, 5.439], [5.191, 3.455, 13.954], [2.905, 8.337, 15.51], [6.109, 5.636, 8.071], [7.339, 0.576, 7.8], [0.19, 2.644, 10.76], [2.779, 5.827, 8.677], [5.842, 5.8, 6.484], [6.678, 1.872, 8.566], [9.803, 2.257, 8.244], [6.895, 0.259, 6.241], [4.506, 9.23, 9.957], [7.447, 0.662, 12.156], [9.155, 4.107, 16.425], [10.271, 7.116, 8.456], [10.006, 3.238, 6.926], [0.876, 9.127, 11.899], [5.897, 2.88, 12.474], [5.298, 10.439, 6.243], [4.382, 7.587, 9.761], [7.185, 2.23, 11.752], [10.113, 4.796, 7.371], [2.876, 5.554, 7.077], [8.895, 7.682, 9.115], [6.958, 2.166, 10.119], [0.22, 4.438, 12.748], [8.508, 3.088, 12.133], [6.543, 9.756, 12.071], [9.244, 2.637, 15.738], [8.03, 8.326, 7.91], [3.524, 9.674, 11.177], [1.516, 6.285, 6.492], [4.103, 8.619, 16.57], [0.668, 9.23, 10.33], [4.183, 9.732, 8.409], [2.976, 1.007, 13.0], [0.881, 2.665, 6.276], [4.234, 6.1, 6.354], [9.567, 8.732, 10.135], [10.447, 4.142, 17.432], [5.262, 10.02, 13.031], [2.79, 6.996, 9.847], [3.01, 3.944, 6.884], [10.464, 6.344, 7.032], [6.355, 4.455, 5.669], [4.367, 0.51, 7.447], [0.148, 1.764, 13.247], [0.642, 0.248, 9.636], [6.374, 5.992, 9.596], [2.219, 2.569, 7.195], [7.271, 3.165, 6.083], [0.419, 1.846, 9.397], [6.005, 9.585, 10.492], [9.401, 7.14, 6.026], [5.075, 1.674, 8.349], [9.278, 1.816, 18.846], [9.154, 10.072, 24.133], [3.944, 7.384, 20.89], [7.331, 7.75, 16.929], [5.654, 8.608, 22.739], [7.37, 2.9, 18.906], [2.154, 0.831, 22.553], [2.155, 3.357, 22.741], [7.405, 0.865, 24.508], [7.414, 8.375, 18.888], [0.667, 0.986, 16.934], [3.069, 0.792, 16.101], [7.404, 7.49, 23.029], [3.903, 6.116, 24.5], [5.703, 9.716, 18.665], [0.232, 3.269, 19.218], [2.155, 10.074, 24.134], [3.906, 8.924, 24.56], [9.152, 0.826, 22.55], [5.658, 0.507, 20.416], [7.442, 9.796, 20.557], [2.498, 6.823, 15.192], [0.378, 2.046, 20.935], [7.368, 6.952, 20.767], [3.99, 3.32, 19.126], [3.905, 0.866, 24.504], [2.155, 8.606, 22.742], [3.85, 9.958, 20.506], [5.655, 6.082, 22.548], [2.107, 6.362, 20.395], [3.904, 2.241, 23.034], [9.154, 3.352, 22.744], [5.655, 4.825, 24.13], [7.401, 3.676, 24.559], [3.903, 7.492, 23.031], [9.124, 0.875, 16.856], [7.403, 8.924, 24.556], [3.909, 8.588, 18.935], [3.948, 1.995, 20.932], [0.406, 3.673, 24.559], [2.132, 2.414, 19.036], [5.655, 10.075, 24.133], [9.156, 8.603, 22.741], [0.402, 6.114, 24.509], [9.215, 0.37, 20.354], [9.082, 7.089, 18.786], [9.158, 6.075, 22.548], [2.139, 0.732, 20.386], [2.149, 6.08, 22.55], [3.905, 3.675, 24.559], [0.712, 4.958, 20.111], [9.326, 6.02, 20.398], [0.404, 7.486, 23.034], [0.381, 7.282, 20.987], [5.476, 5.978, 20.468], [7.73, 4.222, 17.292], [0.405, 8.923, 24.561], [7.404, 6.117, 24.5], [5.405, 1.843, 18.838], [2.154, 4.824, 24.132], [7.403, 2.238, 23.034], [8.813, 4.158, 19.838], [0.502, 10.081, 20.373], [0.405, 2.238, 23.033], [5.654, 3.358, 22.739], [7.284, 1.541, 17.275], [5.489, 7.116, 18.81], [3.637, 4.915, 20.305], [5.657, 0.832, 22.552], [9.155, 4.823, 24.133], [0.402, 0.863, 24.505], [7.328, 1.898, 20.764], [1.345, 6.63, 13.243], [8.038, 5.867, 13.211], [2.566, 10.213, 18.432], [8.85, 9.798, 18.354], [3.09, 8.965, 13.926], [9.569, 9.854, 13.31], [2.199, 2.364, 14.674], [4.168, 4.137, 17.352], [5.998, 4.354, 19.431], [2.395, 7.327, 18.721], [8.994, 9.95, 15.494], [1.568, 9.122, 16.153], [3.52, 3.699, 10.988], [6.028, 4.739, 14.474], [3.652, 3.858, 13.492], [9.584, 7.685, 16.475], [5.821, 5.591, 16.796], [5.407, 0.516, 16.553], [9.998, 7.669, 13.985]]}, "structure_after_r2SCAN": {"cell_angstrom": [10.5, 10.5, 30.0], "elements": "O Si O O O O O O O O O O O Si Si Si O O Si Si O O O O Si Si O Si Si O Si O Si O O O O Si O Si Si O O O Si O O O O O Si O O O O O O O Si O Si O Si O O Si Si Si Si O O O O Hf O O O Hf O O O Hf O O Hf O O Hf Hf O O Hf O O O O Hf O O O O Hf Hf O Hf O Hf Hf O Hf O O O Hf O O Hf O O Hf O O O Hf Hf O Hf O O O O Hf Hf O O Hf O O O O O Hf O O Pr Ba O O O Pr Pr O O O O O Ba O O Pr Pr Pr O", "tags": "1001100011101111001100100000111001101100011111010110100111100001110011001211212221112211222111111221212222212112122211212211211122122112211122211111111111111111111", "positions_angstrom": [[5.76, 5.154, 10.748], [8.002, 7.991, 6.325], [7.133, 3.147, 7.696], [7.843, 6.628, 9.832], [2.313, 6.15, 11.178], [8.863, 3.274, 5.788], [6.727, 7.056, 5.938], [1.797, 2.548, 8.775], [7.308, 8.552, 12.425], [4.984, 2.217, 14.786], [9.201, 5.311, 14.971], [3.029, 1.208, 6.861], [1.784, 8.237, 9.493], [3.525, 10.276, 12.672], [10.251, 2.542, 12.38], [1.74, -0.104, 16.531], [7.755, 9.486, 5.664], [6.931, 1.698, 5.439], [5.227, 3.433, 13.788], [2.784, 8.29, 15.098], [6.109, 5.636, 8.071], [7.339, 0.576, 7.8], [0.234, 2.329, 10.776], [2.779, 5.827, 8.677], [5.842, 5.8, 6.484], [6.678, 1.872, 8.566], [9.803, 2.257, 8.244], [6.895, 0.259, 6.241], [4.453, 9.245, 9.944], [7.481, 0.607, 12.057], [9.017, 3.968, 15.874], [10.271, 7.116, 8.456], [10.006, 3.238, 6.926], [0.964, 9.454, 11.704], [5.97, 2.844, 12.374], [5.298, 10.439, 6.243], [4.285, 7.601, 9.88], [7.287, 2.197, 11.713], [10.113, 4.796, 7.371], [2.876, 5.554, 7.077], [8.895, 7.682, 9.115], [7.042, 2.175, 10.082], [0.716, 3.738, 12.912], [8.64, 3.017, 12.08], [6.446, 9.798, 11.993], [8.945, 2.516, 15.158], [8.03, 8.326, 7.91], [3.48, 9.899, 11.038], [1.516, 6.285, 6.492], [3.942, 8.532, 16.206], [0.708, 9.269, 10.186], [4.183, 9.732, 8.409], [2.96, 1.244, 12.861], [0.881, 2.665, 6.276], [4.234, 6.1, 6.354], [9.576, 8.72, 10.143], [10.35, 3.86, 16.83], [5.192, 10.2, 12.934], [2.728, 6.958, 9.884], [3.01, 3.944, 6.884], [10.464, 6.344, 7.032], [6.355, 4.455, 5.669], [4.367, 0.51, 7.447], [-0.093, 1.22, 13.198], [0.641, 0.149, 9.268], [6.397, 5.93, 9.601], [2.219, 2.569, 7.195], [7.271, 3.165, 6.083], [0.433, 1.748, 9.324], [5.961, 9.623, 10.412], [9.401, 7.14, 6.026], [5.075, 1.674, 8.349], [9.072, 1.641, 18.285], [8.924, 9.896, 23.575], [3.725, 7.197, 20.345], [7.072, 7.555, 16.41], [5.424, 8.432, 22.182], [7.166, 2.738, 18.326], [1.924, 0.655, 21.995], [1.925, 3.18, 22.184], [7.175, 0.689, 23.951], [7.195, 8.215, 18.413], [0.52, 0.915, 16.396], [3.016, 0.636, 15.856], [7.173, 7.314, 22.472], [3.672, 5.94, 23.943], [5.495, 9.568, 18.16], [0.022, 3.08, 18.678], [1.924, 9.897, 23.577], [3.675, 8.748, 24.003], [8.922, 0.65, 21.992], [5.421, 0.376, 19.866], [7.217, 9.629, 20.036], [2.53, 6.746, 14.805], [0.152, 1.876, 20.376], [7.14, 6.775, 20.213], [3.737, 3.12, 18.54], [3.674, 0.69, 23.947], [1.924, 8.43, 22.184], [3.639, 9.802, 20.002], [5.425, 5.906, 21.99], [1.879, 6.178, 19.844], [3.674, 2.065, 22.476], [8.924, 3.175, 22.187], [5.424, 4.649, 23.572], [7.171, 3.5, 24.002], [3.673, 7.316, 22.474], [8.974, 0.782, 16.289], [7.173, 8.748, 23.998], [3.679, 8.436, 18.438], [3.733, 1.842, 20.358], [0.175, 3.497, 24.002], [1.906, 2.204, 18.486], [5.425, 9.898, 23.575], [8.926, 8.427, 22.184], [0.171, 5.938, 23.952], [8.985, 0.205, 19.815], [8.845, 6.903, 18.249], [8.928, 5.899, 21.991], [1.893, 0.54, 19.866], [1.918, 5.904, 21.993], [3.675, 3.499, 24.001], [0.487, 4.802, 19.495], [9.11, 5.835, 19.858], [0.174, 7.31, 22.477], [0.157, 7.098, 20.424], [5.23, 5.794, 19.929], [7.619, 4.134, 16.766], [0.175, 8.746, 24.003], [7.174, 5.941, 23.943], [5.182, 1.692, 18.247], [1.924, 4.648, 23.575], [7.173, 2.062, 22.477], [8.6, 3.973, 19.284], [0.248, 9.901, 19.898], [0.174, 2.062, 22.476], [5.424, 3.182, 22.181], [7.124, 1.367, 16.756], [5.273, 6.978, 18.319], [3.424, 4.732, 19.716], [5.427, 0.656, 21.995], [8.924, 4.647, 23.575], [0.172, 0.687, 23.947], [7.088, 1.756, 20.187], [1.135, 6.029, 13.241], [7.729, 5.968, 12.925], [2.214, 9.975, 18.01], [8.648, 9.605, 17.83], [3.062, 9.068, 13.664], [9.5, 9.612, 12.92], [2.436, 2.614, 14.869], [3.671, 3.885, 16.699], [5.735, 4.241, 18.7], [2.206, 7.135, 18.176], [8.77, 9.745, 15.084], [1.389, 9.008, 15.685], [3.3, 3.456, 11.06], [6.072, 4.705, 14.287], [3.731, 3.978, 13.386], [9.357, 7.621, 16.055], [5.629, 5.464, 16.461], [5.331, 0.206, 16.017], [9.92, 7.426, 13.542]]}, "notes_on_the_results": {"known_limit": "Where our DFT code holds a lanthanide's 4f shell in the core, it uses pslibrary's PAW files with an added f projector. That projector was set by agreement with VASP, so a repeat in VASP isn't wholly independent. "}, "run_times": ["melt and quench of 2 cells with the learned potential PET-MAD, 64 runs (163 atoms): 4,009 to 5,451 s each on 4 vCPUs (AMD EPYC).", "r²SCAN relaxation in our DFT code, 128 runs (163 atoms): 138 to 1,197 s each on 16 vCPUs (AMD EPYC, Intel Xeon).", "HSE06 single point in our DFT code, 4 runs (163 atoms): 580 to 788 s each on 16 vCPUs (AMD EPYC)."]}